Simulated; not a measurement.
{"formula": "RaIn2Te4", "space_group": "I422", "property": "spin–orbit splittings at the band edges", "method": {"name": "r²SCAN with spin–orbit coupling", "program": "dft", "known_error": "In our tests on 11 semiconductors with no atom heavier than tellurium, r²SCAN's split-off energies were typically 5% under the measured ones (in Carrier and Wei, arXiv:cond-mat/0403409), while its gaps are usually too narrow, and its spin splittings have had only one test against measurement (Sakano et al., arXiv:1205.3005)."}, "notes": ["The bands, and so the gap, were made self-consistent with spin–orbit coupling, with no atom moved.", "Coordinates of k are in the reciprocal axes of the conventional cell.", "The remaining notes are on the crystal's structure and ground state.", "Nearly all the compounds of Ra from which the hull is built are copies of like elements' compounds, so a missing competing phase is likelier than usual.", "The gap in r²SCAN+rVV10 is typically 20 to 30% too narrow, by our tests.", "With spin–orbit coupling a gap in r²SCAN+rVV10 is usually too narrow, so it needn't be nearer the real one than the gap without."], "structure": {"cell": {"a": 8.735, "c": 7.136}, "sites": [["Ra", "2a", 0, 0, 0], ["In", "4c", 0, 0.5, 0], ["Te", "8j", 0.3236, 0.8236, 0.25]], "relaxed_in": "r²SCAN+rVV10", "starting_structure": "a guess, made by putting other elements into another crystal's structure, with its cell estimated from like compounds, by learned potentials and a fit to DFT's volumes"}, "values": {"r²SCAN_gap_without_the_coupling_eV": 1.25, "r²SCAN_gap_with_the_coupling_eV": 1.02, "valence_top_at": "near k = (0.01, 0.01, 0)", "conduction_bottom_at": "zone-boundary point k = (1, 0, 0)", "valence_spin_splitting_meV": 1, "valence_spin_splitting_coefficient_α_eV_Å": 0.05, "conduction_spin_splitting_meV": 0, "conduction_spin_splitting_coefficient_α_eV_Å": "under 0.05"}, "ground_state": {"method": "r²SCAN+rVV10", "program": "dft", "energy_above_hull_meV_per_atom": 9, "magnetic_order": "none"}, "notes_on_the_results": {"notes": ["Without the coupling, the valence edge at Γ has three levels within 86 meV. With it, the second pair of levels there lies 18 meV lower than the first, and the third 799 meV lower. The closest fit to one threefold level has a split-off energy of 787 meV. That doesn't count as a value, since without the coupling another level lies 514 meV lower, and the coupling here may be strong enough to mingle the two.", "Without the coupling, the conduction edge isn't a threefold level that lies clear of the other bands, so it gets no split-off energy.", "Spins at the valence edge: the band's two branches lie within 1 meV of each other. Near Γ they part by 2αk, with a linear coefficient α of 0.05 eV Å across [0 0 1] and under 0.05 along it. The spins point towards the point or away from it, in a radial pattern. Their component along any one axis makes up at most 46% of their squared length, with each direction of k weighted by its splitting squared. But the spin–orbit field that splits the branches keeps less to one axis than the spins do, since they follow it more fully along some axes than along others. The field's share, which is the largest α² over the sum of α² along α's three principal axes, is 41%, and counts as the overall share. Rashba's pattern makes up 0% of the spins' squared length, with the same weights.", "Spins at the conduction edge: the band's two branches lie within 1 meV of each other. Near the zone-boundary point k = (1, 0, 0) they have no splitting that is linear in k, or one with a coefficient under 0.05 eV Å. The fit gives about 0.039, which is too small to be resolved here.", "The remaining notes are on the crystal's structure and ground state.", "The crystal lies 9 meV per atom above another structure of this formula, one built by analogy with a form of BaIn₂Te₄, in space group Cccm."]}, "run_times": {"this_property": ["r²SCAN single point, 2 runs (7 atoms): 19 s (32 k-points) and 22 s (144 k-points) on 4 vCPUs (Intel Xeon).", "r²SCAN single point with band energies, 2 runs (7 atoms, 32 k-points): 16 s (bands at 6 k-points) and 31 s (bands at 36 k-points) on 4 vCPUs (Intel Xeon).", "r²SCAN+SOC single point with band energies (7 atoms, 32 k-points, with a search for the band edges over many further k-points): 2.0 min on 16 vCPUs (Intel Xeon).", "Together these used 38 vCPU-minutes."]}}